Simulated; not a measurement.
{"formula": "Mg2NiTa2O8", "space_group": "C2/c", "property": "infrared spectrum", "method": {"name": "r²SCAN+U (U = 2.4 eV on Ni), from the harmonic vibrations at Γ and the Born charges, with those charges from Berry phases, and with the electronic permittivity in HSE06", "program": "dft", "known_error": "In our tests of r²SCAN on 200 measured infrared and Raman lines of 41 crystals, half of the frequencies were within 1.6% and nine in ten within 7%, soft ones worst, but no intensity was compared with a measurement; none of those tests was on a magnet."}, "notes": ["By symmetry, the optical modes are 19Ag + 20Bg, seen in Raman spectra alone; and 18Au + 18Bu, seen in infrared spectra alone.", "Only a few kinds of bond are examined in naming a mode's motion, so it may also stretch others.", "The lines are at their harmonic, transverse frequencies. Stability away from Γ wasn't calculated. Intensities are areas, averaged over directions and for a mole of the formula as it's written. A relative one has the largest as 100, and is null where symmetry forbids the line. Brackets give the direction of the field that is absorbed. Only the main shares of the kinetic energy are given.", "The values leave out spin–orbit coupling.", "The remaining notes are on the crystal's structure and ground state.", "In our tests on oxides of divalent Mn or Ni, the gap in r²SCAN with a U was mostly too narrow, by up to 1.8 eV.", "r²SCAN+U can choose the wrong magnetic order, or give one to a crystal that really has none."], "caution": "Some of these results are doubtful; see the notes after them.", "values": {"infrared_active_lines": 36, "strongest_line_cm-1": 480, "its_intensity_km_per_mol": 1435, "total_intensity_km_per_mol": 11461, "highest_polar_longitudinal_frequency_cm-1": 861, "lines": [{"frequency_cm-1": 85, "symmetry": "Ag", "relative_intensity": null, "raman_active": true, "kinetic_energy": "Ta 85%"}, {"frequency_cm-1": 90, "symmetry": "Bg", "relative_intensity": null, "raman_active": true, "kinetic_energy": "Ta 79%, O 16%"}, {"frequency_cm-1": 97, "symmetry": "Au (∥ b)", "relative_intensity": 0, "raman_active": false, "kinetic_energy": "Ta 70%, Mg 17%"}, {"frequency_cm-1": 121, "symmetry": "Bg", "relative_intensity": null, "raman_active": true, "kinetic_energy": "Ta 86%"}, {"frequency_cm-1": 124, "symmetry": "Bu (⊥ b)", "relative_intensity": 2, "raman_active": false, "kinetic_energy": "Ta 45%, O 29%"}, {"frequency_cm-1": 135, "symmetry": "Ag", "relative_intensity": null, "raman_active": true, "kinetic_energy": "Ta 69%, Ni 16%"}, {"frequency_cm-1": 163, "symmetry": "Bu (⊥ b)", "relative_intensity": 3, "raman_active": false, "kinetic_energy": "Ni 37%, Ta 35%, O 19%"}, {"frequency_cm-1": 164, "symmetry": "Au (∥ b)", "relative_intensity": 3, "raman_active": false, "kinetic_energy": "O 43%, Mg 25%, Ni 21%"}, {"frequency_cm-1": 164, "symmetry": "Ag", "relative_intensity": null, "raman_active": true, "kinetic_energy": "Ta 82%, O 16%"}, {"frequency_cm-1": 167, "symmetry": "Bg", "relative_intensity": null, "raman_active": true, "kinetic_energy": "Ni 47%, Ta 36%"}, {"frequency_cm-1": 179, "symmetry": "Bu (⊥ b)", "relative_intensity": 9, "raman_active": false, "kinetic_energy": "Ta 31%, Mg 28%, O 24%"}, {"frequency_cm-1": 186, "symmetry": "Bg", "relative_intensity": null, "raman_active": true, "kinetic_energy": "Ni 46%, Ta 31%, O 15%"}, {"frequency_cm-1": 199, "symmetry": "Au (∥ b)", "relative_intensity": 0, "raman_active": false, "kinetic_energy": "Ta 74%, Ni 15%"}, {"frequency_cm-1": 201, "symmetry": "Ag", "relative_intensity": null, "raman_active": true, "kinetic_energy": "Mg 78%, O 18%"}, {"frequency_cm-1": 202, "symmetry": "Bu (⊥ b)", "relative_intensity": 4, "raman_active": false, "kinetic_energy": "Ni 50%, O 39%"}, {"frequency_cm-1": 207, "symmetry": "Bg", "relative_intensity": null, "raman_active": true, "kinetic_energy": "O 52%, Mg 22%, Ni 18%"}, {"frequency_cm-1": 215, "symmetry": "Ag", "relative_intensity": null, "raman_active": true, "kinetic_energy": "Ni 76%"}, {"frequency_cm-1": 222, "symmetry": "Au (∥ b)", "relative_intensity": 0, "raman_active": false, "kinetic_energy": "Ni 32%, Ta 30%, Mg 27%"}, {"frequency_cm-1": 236, "symmetry": "Bg", "relative_intensity": null, "raman_active": true, "kinetic_energy": "Mg 38%, O 34%, Ta 18%"}, {"frequency_cm-1": 246, "symmetry": "Au (∥ b)", "relative_intensity": 0, "raman_active": false, "kinetic_energy": "Mg 57%, O 20%, Ta 19%"}, {"frequency_cm-1": 250, "symmetry": "Bu (⊥ b)", "relative_intensity": 44, "raman_active": false, "kinetic_energy": "O 72%, Mg 16%"}, {"frequency_cm-1": 254, "symmetry": "Au (∥ b)", "relative_intensity": 20, "raman_active": false, "kinetic_energy": "O 79%"}, {"frequency_cm-1": 261, "symmetry": "Bu (⊥ b)", "relative_intensity": 42, "raman_active": false, "kinetic_energy": "O 64%, Ni 20%"}, {"frequency_cm-1": 266, "symmetry": "Ag", "relative_intensity": null, "raman_active": true, "kinetic_energy": "O 87%"}, {"frequency_cm-1": 268, "symmetry": "Bg", "relative_intensity": null, "raman_active": true, "kinetic_energy": "Ni 58%, O 30%"}, {"frequency_cm-1": 287, "symmetry": "Ag", "relative_intensity": null, "raman_active": true, "kinetic_energy": "O 51%, Mg 44%"}, {"frequency_cm-1": 292, "symmetry": "Bu (⊥ b)", "relative_intensity": 40, "raman_active": false, "kinetic_energy": "O 65%, Mg 16%"}, {"frequency_cm-1": 301, "symmetry": "Ag", "relative_intensity": null, "raman_active": true, "kinetic_energy": "O 74%, Mg 22%"}, {"frequency_cm-1": 304, "symmetry": "Bg", "relative_intensity": null, "raman_active": true, "kinetic_energy": "O 91%"}, {"frequency_cm-1": 311, "symmetry": "Au (∥ b)", "relative_intensity": 17, "raman_active": false, "kinetic_energy": "O 92%"}, {"frequency_cm-1": 321, "symmetry": "Bu (⊥ b)", "relative_intensity": 27, "raman_active": false, "kinetic_energy": "O 74%, Mg 25%"}, {"frequency_cm-1": 322, "symmetry": "Au (∥ b)", "relative_intensity": 0, "raman_active": false, "kinetic_energy": "Mg 58%, O 36%"}, {"frequency_cm-1": 340, "symmetry": "Bg", "relative_intensity": null, "raman_active": true, "kinetic_energy": "O 67%"}, {"frequency_cm-1": 340, "symmetry": "Ag", "relative_intensity": null, "raman_active": true, "kinetic_energy": "O 84%"}, {"frequency_cm-1": 340, "symmetry": "Au (∥ b)", "relative_intensity": 0, "raman_active": false, "kinetic_energy": "O 82%"}, {"frequency_cm-1": 350, "symmetry": "Ag", "relative_intensity": null, "raman_active": true, "kinetic_energy": "O 78%, Mg 19%"}, {"frequency_cm-1": 352, "symmetry": "Bg", "relative_intensity": null, "raman_active": true, "kinetic_energy": "O 78%, Mg 20%"}, {"frequency_cm-1": 355, "symmetry": "Bu (⊥ b)", "relative_intensity": 33, "raman_active": false, "kinetic_energy": "O 76%, Ni 16%"}, {"frequency_cm-1": 364, "symmetry": "Ag", "relative_intensity": null, "raman_active": true, "kinetic_energy": "Mg 62%, O 36%"}, {"frequency_cm-1": 371, "symmetry": "Bu (⊥ b)", "relative_intensity": 0, "raman_active": false, "kinetic_energy": "Mg 43%, O 41%"}, {"frequency_cm-1": 382, "symmetry": "Bg", "relative_intensity": null, "raman_active": true, "kinetic_energy": "O 66%, Mg 29%"}, {"frequency_cm-1": 386, "symmetry": "Au (∥ b)", "relative_intensity": 26, "raman_active": false, "kinetic_energy": "O 64%, Mg 35%"}, {"frequency_cm-1": 408, "symmetry": "Au (∥ b)", "relative_intensity": 27, "raman_active": false, "kinetic_energy": "O 87%"}, {"frequency_cm-1": 421, "symmetry": "Bg", "relative_intensity": null, "raman_active": true, "kinetic_energy": "O 57%, Mg 41%"}, {"frequency_cm-1": 427, "symmetry": "Ag", "relative_intensity": null, "raman_active": true, "kinetic_energy": "O 80%, Mg 18%"}, {"frequency_cm-1": 435, "symmetry": "Ag", "relative_intensity": null, "raman_active": true, "kinetic_energy": "O 93%"}, {"frequency_cm-1": 447, "symmetry": "Bu (⊥ b)", "relative_intensity": 60, "raman_active": false, "kinetic_energy": "O 71%, Mg 25%"}, {"frequency_cm-1": 454, "symmetry": "Au (∥ b)", "relative_intensity": 17, "raman_active": false, "kinetic_energy": "O 96%"}, {"frequency_cm-1": 468, "symmetry": "Bg", "relative_intensity": null, "raman_active": true, "kinetic_energy": "Mg 54%, O 45%"}, {"frequency_cm-1": 480, "symmetry": "Bu (⊥ b)", "relative_intensity": 100, "raman_active": false, "kinetic_energy": "O 73%, Mg 20%"}, {"frequency_cm-1": 481, "symmetry": "Bg", "relative_intensity": null, "raman_active": true, "kinetic_energy": "O 68%, Mg 28%"}, {"frequency_cm-1": 504, "symmetry": "Au (∥ b)", "relative_intensity": 28, "raman_active": false, "kinetic_energy": "O 74%, Mg 26%"}, {"frequency_cm-1": 508, "symmetry": "Bu (⊥ b)", "relative_intensity": 6, "raman_active": false, "kinetic_energy": "Mg 55%, O 43%"}, {"frequency_cm-1": 510, "symmetry": "Bg", "relative_intensity": null, "raman_active": true, "kinetic_energy": "O 98%", "motion": "stretches Ta–O"}, {"frequency_cm-1": 516, "symmetry": "Ag", "relative_intensity": null, "raman_active": true, "kinetic_energy": "O 96%", "motion": "stretches Ta–O"}, {"frequency_cm-1": 523, "symmetry": "Bu (⊥ b)", "relative_intensity": 35, "raman_active": false, "kinetic_energy": "O 98%", "motion": "stretches Ta–O"}, {"frequency_cm-1": 537, "symmetry": "Ag", "relative_intensity": null, "raman_active": true, "kinetic_energy": "O 88%", "motion": "stretches Ta–O"}, {"frequency_cm-1": 544, "symmetry": "Bu (⊥ b)", "relative_intensity": 11, "raman_active": false, "kinetic_energy": "O 88%"}, {"frequency_cm-1": 547, "symmetry": "Au (∥ b)", "relative_intensity": 19, "raman_active": false, "kinetic_energy": "O 98%", "motion": "stretches Ta–O"}, {"frequency_cm-1": 551, "symmetry": "Bg", "relative_intensity": null, "raman_active": true, "kinetic_energy": "O 76%, Mg 22%"}, {"frequency_cm-1": 554, "symmetry": "Ag", "relative_intensity": null, "raman_active": true, "kinetic_energy": "O 83%, Mg 16%"}, {"frequency_cm-1": 598, "symmetry": "Bg", "relative_intensity": null, "raman_active": true, "kinetic_energy": "O 95%", "motion": "stretches Ta–O"}, {"frequency_cm-1": 608, "symmetry": "Bg", "relative_intensity": null, "raman_active": true, "kinetic_energy": "O 98%", "motion": "stretches Ta–O"}, {"frequency_cm-1": 610, "symmetry": "Au (∥ b)", "relative_intensity": 34, "raman_active": false, "kinetic_energy": "O 96%", "motion": "stretches Ta–O"}, {"frequency_cm-1": 612, "symmetry": "Bu (⊥ b)", "relative_intensity": 28, "raman_active": false, "kinetic_energy": "O 94%", "motion": "stretches Ta–O"}, {"frequency_cm-1": 612, "symmetry": "Ag", "relative_intensity": null, "raman_active": true, "kinetic_energy": "O 95%", "motion": "stretches Ta–O"}, {"frequency_cm-1": 621, "symmetry": "Au (∥ b)", "relative_intensity": 21, "raman_active": false, "kinetic_energy": "O 95%", "motion": "stretches Ta–O"}, {"frequency_cm-1": 683, "symmetry": "Bu (⊥ b)", "relative_intensity": 95, "raman_active": false, "kinetic_energy": "O 96%", "motion": "stretches Ta–O"}, {"frequency_cm-1": 691, "symmetry": "Au (∥ b)", "relative_intensity": 14, "raman_active": false, "kinetic_energy": "O 92%", "motion": "stretches Ta–O"}, {"frequency_cm-1": 706, "symmetry": "Bg", "relative_intensity": null, "raman_active": true, "kinetic_energy": "O 95%", "motion": "stretches Ta–O"}, {"frequency_cm-1": 770, "symmetry": "Ag", "relative_intensity": null, "raman_active": true, "kinetic_energy": "O 94%", "motion": "stretches Ta–O"}, {"frequency_cm-1": 805, "symmetry": "Au (∥ b)", "relative_intensity": 25, "raman_active": false, "kinetic_energy": "O 98%", "motion": "stretches Ta–O"}, {"frequency_cm-1": 823, "symmetry": "Bg", "relative_intensity": null, "raman_active": true, "kinetic_energy": "O 98%", "motion": "stretches Ta–O"}, {"frequency_cm-1": 825, "symmetry": "Bu (⊥ b)", "relative_intensity": 7, "raman_active": false, "kinetic_energy": "O 93%", "motion": "stretches Ta–O"}, {"frequency_cm-1": 865, "symmetry": "Ag", "relative_intensity": null, "raman_active": true, "kinetic_energy": "O 94%", "motion": "stretches Ta–O"}]}, "structure": {"cell": {"a": 18.773, "b": 5.912, "c": 5.131, "beta": 89.84}, "sites": [["Mg", "8f", 0.228, 0.1425, 0.2459], ["Ni", "4e", 0, 0.1424, 0.25], ["Ta", "8f", 0.1144, 0.3335, 0.7451], ["O", "8f", 0.0582, 0.1216, 0.5859], ["O", "8f", 0.0694, 0.3875, 0.0832], ["O", "8f", 0.1858, 0.3974, 0.4563], ["O", "8f", 0.1906, 0.1453, 0.8827]], "relaxed_in": "r²SCAN+U (U = 2.4 eV on Ni)", "starting_structure": "a calculated one from the Materials Project"}, "ground_state": {"method": "r²SCAN+U", "program": "dft", "energy_above_hull_meV_per_atom": 28, "magnetic_order": "ferromagnetic", "kind_of_order_is_decided_in_this_method": false}, "notes_on_the_results": {"notes": ["The field's k-mesh was a little too coarse. So HSE06's response is corrected by half of the change that PBEsol+U shows from that mesh to a converged one, since HSE06's electronic permittivity changed by about that share in our tests. Uncorrected, the mean electronic permittivity is 3.89. In our tests HSE06's electronic permittivity was 5% below the measured one in MnO, and 7 to 25% below PBEsol+U's in four oxides.", "The second strongest line, at 683 cm⁻¹, is 95% as strong as the strongest, so a small error could make them change places.", "The Born charges, as means over directions and each element's atoms, are 2.26 for Mg, 2.44 for Ni, 5.51 for Ta and −2.25 for O. A line's dipole needn't follow from the mean Born charges, since their principal values run from −3.91 to −0.99 for O.", "The remaining notes are on the crystal's structure and ground state.", "The magnetic order is undecided, since the lowest states are too close to rank with confidence."]}, "run_times": {"this_property": ["r²SCAN+U finite-difference Γ-point phonons with their ground state (26 atoms, 36 k-points, spin-polarised): 1.9 min on one H100 GPU.", "r²SCAN+U single point with Berry-phase polarisation (26 atoms, 80 k-points, spin-polarised): 3.3 min on 4 vCPUs (Intel Xeon Platinum 8488C).", "r²SCAN+U single point with Berry-phase polarisation, 21 runs (26 atoms, 80 k-points, spin-polarised): 78 s to 5.8 min each on 16 vCPUs, summing to 41 min.", "r²SCAN+U single point with Berry-phase polarisation, 18 runs (26 atoms, 80 k-points, spin-polarised): 17 to 18 s each on one H100 GPU, summing to 5.2 min.", "HSE06 single point (26 atoms, 15 k-points, spin-polarised): 28 s on 16 vCPUs (AMD EPYC).", "HSE06 DFPT permittivity and Born charges with their ground state (26 atoms, 15 k-points, spin-polarised): 15 min on 32 vCPUs (AMD EPYC).", "PBEsol+U single point, 2 runs (26 atoms, spin-polarised): 18 s (36 k-points) and 29 s (128 k-points) on 4 vCPUs.", "PBEsol+U single point with band energies, 3 runs (26 atoms, 128 k-points, spin-polarised): from 38 s (bands at 10 k-points) to 5.7 min (bands at 61 k-points) on 4 vCPUs, summing to 7.1 min.", "PBEsol+U DFPT permittivity and Born charges with their ground state (26 atoms, 15 k-points, spin-polarised): 12 min on 4 vCPUs (Intel Xeon 6975P-C).", "PBEsol+U DFPT permittivity and Born charges with their ground state (26 atoms, 36 k-points, 192-point k-mesh for the field's response in a reduced basis, spin-polarised): 2.8 min on 32 vCPUs (AMD EPYC).", "Together these used 22 vCPU-hours and 7.1 min of an H100."]}}